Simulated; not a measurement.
{"formula": "Li6Gd(BO3)3", "space_group": "P2_1/c", "property": "orbital make-up of the electronic states", "method": {"name": "r²SCAN, with Löwdin's projections of the states", "program": "our DFT code", "known_error": "In our tests on 61 crystals, our DFT code and VASP agreed within 0.05 eV on a centre and 1 point on a share nine times in ten, but another choice of orbitals often changes a share by 10 to 60% of itself, and typically moves a centre by 0.1 eV, or by 0.3 for an early metal's d and 0.7 for a metal's p."}, "notes": ["Our DFT code projects the states on free atoms' orbitals, made orthogonal by Löwdin's method, and our own script averages over energy, so counts and shares are approximate.", "A shell's centre is the mean energy of the middle 80% of its filled states, over all its element's atoms, and its marks are the means around their 10% and 90% points. Its count includes its share of the bonds, so a formally empty shell has one too.", "What a shell has below the lowest energy that is counted, as in the 2s bands of N, O and F, is left out, so its count can be short.", "r²SCAN puts Gd's filled 4f states about 3 eV too high, and its empty ones too low.", "Energies are from the valence-band top, and states are counted down to −12 eV. A shell may have gaps between its marks, so its centre is a mean and needn't be a level. Weight in a distant band can pull a mark far out, and the centre too.", "The shares of the highest filled and the lowest empty state are means over any states that are degenerate with them. Those within 0.3 eV can differ, since a flatter band nearby can outweigh that state.", "The rest of the states lies in shells that aren't named, such as most elements' outer s, or in no orbital, as between the atoms. Most metals' empty p shells aren't projected on, so their neighbours' counts and shares take in part of that weight.", "The d shell of Gd is wide enough to take in part of the neighbours' states, so its weight in the filled states can be too high.", "These states are calculated without spin–orbit coupling, which would split Gd 4f.", "The remaining notes are on the crystal's structure and ground state.", "The gap in r²SCAN is typically 20 to 30% too narrow, by our tests.", "r²SCAN can choose the wrong magnetic order, or give one to a crystal that really has none."], "caution": "The crystal's structure or ground state is in some doubt; see the notes after the results.", "values": {"filled_shells": {"Gd 5d": {"electrons_per_atom": 1.2, "centre_eV": -3.11, "lower_mark_eV": -5.5, "upper_mark_eV": -0.8}, "Gd 4f": {"electrons_per_atom": 7.1, "centre_eV": -2.31, "lower_mark_eV": -2.5, "upper_mark_eV": -1.7}, "B 2p": {"electrons_per_atom": 1.1, "centre_eV": -4.25, "lower_mark_eV": -5.0, "upper_mark_eV": -3.1}, "O 2p": {"electrons_per_atom": 5.1, "centre_eV": -2.56, "lower_mark_eV": -5.3, "upper_mark_eV": -0.7}}, "shares_within_0.3_eV_of_the_valence_band_top_percent": {"O 2p": 92, "Gd 4f": 5, "Gd 5d": 1, "the rest": 2}, "shares_within_0.3_eV_of_the_conduction_band_bottom_percent": {"Gd 4f": 97, "O 2p": 1, "Gd 5d": 1, "the rest": 1}, "shares_of_the_highest_filled_state_percent": {"O 2p": 95, "Gd 4f": 4, "the rest": 1}, "shares_of_the_lowest_empty_state_percent": {"Gd 4f": 96, "Gd 5d": 1, "O 2p": 1, "the rest": 2}}, "structure": {"cell": {"a": 7.207, "b": 16.4, "c": 6.672, "beta": 105.39}, "sites": [["Li", "4e", 0.0588, 0.2042, 0.0479], ["Li", "4e", 0.0463, 0.5298, 0.1704], ["Li", "4e", 0.1933, 0.0346, 0.0556], ["Li", "4e", 0.2141, 0.7056, 0.8664], ["Li", "4e", 0.362, 0.5518, 0.9193], ["Li", "4e", 0.4288, 0.5031, 0.3243], ["Gd", "4e", 0.4194, 0.1898, 0.8477], ["B", "4e", 0.058, 0.1142, 0.6882], ["B", "4e", 0.2121, 0.6199, 0.4981], ["B", "4e", 0.4158, 0.1344, 0.3382], ["O", "4e", 0.0351, 0.5874, 0.4126], ["O", "4e", 0.0738, 0.1971, 0.726], ["O", "4e", 0.1072, 0.5772, 0.9245], ["O", "4e", 0.221, 0.0676, 0.7707], ["O", "4e", 0.2368, 0.7015, 0.5544], ["O", "4e", 0.3472, 0.1839, 0.1667], ["O", "4e", 0.3777, 0.5729, 0.538], ["O", "4e", 0.4135, 0.0521, 0.3236], ["O", "4e", 0.5035, 0.6728, 0.9733]], "relaxed_in": "r²SCAN", "starting_structure": "a measured one from the Crystallography Open Database"}, "ground_state": {"method": "r²SCAN", "program": "our DFT code", "energy_above_hull_meV_per_atom": 6, "magnetic_order": "antiferromagnetic", "kind_of_order_is_decided_in_this_method": false}, "notes_on_the_results": {"notes": ["The remaining notes are on the crystal's structure and ground state.", "The magnetic order is undecided, since the lowest states are too close to rank with confidence.", "The gap depends on the order: in r²SCAN and on the same k-points, another state, with a net moment of 3.5 μB per formula unit, has a gap that is 0.06 eV narrower."]}, "run_times": {"this_property": ["Our DFT code, r²SCAN single point with density of states (76 atoms, 48 k-points, 288-point k-mesh for the density of states, spin-polarised): 23 min on 16 vCPUs (AMD EPYC)."]}}